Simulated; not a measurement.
{"formula": "Sc8Ni2Ag", "space_group": "C2/m", "property": "Bader charges", "method": {"name": "r²SCAN, with Bader's analysis of the density", "program": "our DFT code", "known_error": "In our tests on over 100 crystals, our DFT code's and VASP's mean charges of an element differed by 0.01 e in the median, and by about 0.3 e at most, in perchlorates, where our DFT code's match a calculation with all the electrons."}, "notes": ["Sites are numbered by element in the order of the structure's list, and are given only where an element's atoms differ by 0.05 e or more.", "A Bader charge is not an oxidation state: in a salt it's usually smaller, and in an alloy it also counts how the atoms share the space.", "Our own script averages the atoms' charges, and gives any maximum of the density on a bond between two like atoms of a non-metal or metalloid to those atoms.", "Electrons between the atoms, as in an electride, count as an atom's unless the density has a maximum there.", "The remaining notes are on the crystal's structure and ground state.", "r²SCAN can give a metal moments that are too large, or that the real one lacks, and can choose the wrong order."], "structure": {"cell": {"a": 16.362, "b": 3.323, "c": 8.684, "beta": 101.3}, "sites": [["Sc", "4i", 0.1597, 0, 0.5083], ["Sc", "4i", 0.1776, 0, 0.8842], ["Sc", "4i", 0.366, 0, 0.821], ["Sc", "4i", 0.4719, 0, 0.3134], ["Ni", "4i", 0.2563, 0, 0.276], ["Ag", "2a", 0, 0, 0]], "relaxed_in": "r²SCAN", "starting_structure": "a calculated one from the Alexandria database"}, "values": {"mean_charges_e": {"Sc": 0.9, "Ni": -2.6, "Ag": -2.02}, "charges_of_unlike_sites_e": {"Sc1": 1.24, "Sc2": 0.98, "Sc3": 1.09, "Sc4": 0.3}, "mean_basin_volumes_Å3": {"Sc": 17.4, "Ni": 28.9, "Ag": 34.9}}, "ground_state": {"method": "r²SCAN", "program": "our DFT code", "energy_above_hull_meV_per_atom": 83, "magnetic_order": "antiferromagnetic"}, "run_times": {"this_property": ["Our DFT code, r²SCAN single point with Bader charges (22 atoms, 240 k-points, spin-polarised): 7.3 min on 16 vCPUs (Intel Xeon)."]}}